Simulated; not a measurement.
{"formula": "Rb2HfW3O12", "space_group": "R-3m", "property": "refractive index and optical absorption", "method": {"name": "r²SCAN by independent particles, moved to HSE06's gap, without excitons, local fields, phonons or spin–orbit coupling", "program": "dft", "known_error": "In our tests on 54 crystals with direct gaps over 1.2 eV, it missed the refractive index measured below the gap by 3% on average, while Abbe numbers were about a quarter too high, and absorption near the edge was often only half the measured."}, "notes": ["If p, d or f levels of W form a band edge, spin–orbit coupling mixes them, which can brighten a weak or forbidden transition, though not one that parity forbids, and can shrink the spread between polarisations.", "The onsets share the error of HSE06's gap. In our tests on 25 oxides of early transition metals to which it gave 2 to 4 eV, HSE06 missed the measured gap, mostly an edge of absorption, by 0.4 eV on average, and was usually too wide.", "Coordinates of k are in the reciprocal axes of the conventional cell.", "The remaining notes are on the crystal's structure and ground state.", "The gap in r²SCAN is typically 20 to 30% too narrow, by our tests.", "With spin–orbit coupling a gap in r²SCAN is usually too narrow, so it needn't be nearer the real one than the gap without."], "values": {"refractive_index_at_long_wavelengths": 2.11, "electronic_permittivity": 4.46, "refractive_index_at_589_nm": 2.2, "refractive_index_at_589_nm_by_polarisation": {"across c": 2.18, "along c": 2.23}, "birefringence_at_long_wavelengths": 0.044, "birefringence_at_589_nm": 0.044, "abbe_number": 17, "onset_of_direct_absorption_at_1_per_μm_eV": 4.14, "onset_above_band_gap_eV": 0.17, "onset_of_direct_absorption_at_10_per_μm_eV": 4.66, "direct_absorption_at_589_nm_per_μm": 0, "efficiency_of_an_ideal_solar_cell_0.5_μm_thick_by_direct_absorption_percent": 0.0}, "structure": {"cell": {"a": 7.307, "c": 18.199}, "sites": [["Rb", "6c", 0, 0, 0.3686], ["Hf", "3a", 0, 0, 0], ["W", "9d", 0.5, 0, 0.5], ["O", "18h", 0.123, 0.877, 0.1841], ["O", "18h", 0.1324, 0.8676, 0.9337]], "relaxed_in": "r²SCAN", "starting_structure": "a calculated one from the Alexandria database"}, "ground_state": {"method": "r²SCAN", "program": "dft", "energy_above_hull_meV_per_atom": 13, "magnetic_order": "none"}, "notes_on_the_results": {"notes": ["Every transition is moved up by 0.98 eV, which makes the least direct gap 4.01 eV, as in HSE06. The band gap in HSE06 is 3.97 eV, and without phonons nothing is absorbed between the two.", "The transition across r²SCAN's least direct gap, at a point near k = (0.36, 0.36, 0), is forbidden or nearly so: its Kane energy 2|p|²/m is under 0.01 eV. The first transition at that point whose mean Kane energy is 1 eV or more lies 0.85 eV higher.", "Some polarisation reaches 1 per μm at 4.13 eV, and at 4.39 eV all of them do, a spread of 0.26 eV. By axis, it is first reached at 4.13 eV across c and 4.39 eV along c.", "Up to 11 eV, the mean ε₂, smoothed by 0.1 eV, has peaks of 13 at 5.3 eV, 2.2 at 8.3 eV and 2.3 at 10.0 eV.", "Spin–orbit coupling, which is left out, narrows the band gap by 0.21 eV, but hardly changes the least direct one."]}, "run_times": {"this_property": ["HSE06 single point with band energies (18 atoms, 50 k-points, bands at 5 k-points): 40 s on 16 vCPUs (Intel Xeon).", "r²SCAN single point with independent-particle optics (18 atoms, 4×4×4 k-mesh, 158 bands, k·p interpolation between the k-points): 49 s on 4 vCPUs (AMD EPYC).", "r²SCAN single point with independent-particle optics (18 atoms, 4×4×4 k-mesh, 1 k-point for the optics, 50 empty bands): 15 s on 4 vCPUs (AMD EPYC).", "Together these used 15 vCPU-minutes."]}}